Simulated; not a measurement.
{"formula": "Ti6In2N", "space_group": "P-3m1", "property": "phonon-limited electrical resistivity", "method": {"name": "An attempt at harmonic phonons and their coupling to each spin's electrons by linear response in PBEsol, without spin–orbit coupling", "program": "dft", "known_error": "It leaves out magnons and disorder of the spins, and in our tests it gave 0.24 to 0.79 times the measured resistivities of seven magnets that are ordered at 300 K, and Fe's current a polarisation of 21%, against 77% measured in a film (arXiv:2412.20531)."}, "notes": ["It's in PBEsol since we don't run r²SCAN's linear response on magnets."], "caution": "The crystal's structure or ground state is in some doubt; see the notes after the results.", "values": {"resistivity_300K_microohm_cm": null}, "structure": {"cell": {"a": 5.94, "c": 4.812}, "sites": [["Ti", "6i", 0.1629, 0.8371, 0.2561], ["In", "2d", "1/3", "2/3", 0.7544], ["N", "1a", 0, 0, 0]], "relaxed_in": "r²SCAN", "starting_structure": "a guess, made by putting other elements into another crystal's structure, and relaxing or resizing it with learned potentials"}, "ground_state": {"method": "r²SCAN", "program": "dft", "energy_above_hull_meV_per_atom": 0, "magnetic_order": "antiferromagnetic"}, "notes_on_the_results": {"notes": ["No value is given. PBEsol loses its moments, so the response would be of another state than the ground state's. Either state may be the real one.", "The remaining notes are on the crystal's structure and ground state.", "DFT often gives a metal weak moments that the real one lacks, so this one's may not be real.", "In its magnetic order, a distortion strains the crystal by up to 2.0% and shifts atoms by up to 0.08 Å, which is averaged out in the structure that is given."]}, "run_times": {"this_property": ["PBEsol single point (18 atoms, 36 k-points, spin-polarised): 16 s on 4 vCPUs (AMD EPYC).", "PBEsol single point, 2 runs (18 atoms, 336 k-points): 21 s and 30 s (spin-polarised) on 16 vCPUs (AMD EPYC).", "PBEsol relaxation (18 atoms, 140 k-points, spin-polarised, 7 steps): 34 s on 16 vCPUs (AMD EPYC).", "Together these used 24 vCPU-minutes."]}}